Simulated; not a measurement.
{"formula": "K3B6O10Br", "space_group": "R3m", "property": "point defect", "of": {"defect": "F on O's site", "site": ["O", "9b", 0.2222, 0.7778, 0.4928]}, "method": {"name": "r²SCAN supercell at one k-point, searched from several starting structures in PBEsol, corrected for its size, and set against HSE06's band edges", "program": "VASP 6.6.1, with our DFT code for the band edges and the permittivity, and pydefect 0.10.1 for the correction"}, "notes": ["The remaining notes are on the crystal's structure and ground state.", "The gap in r²SCAN is typically 20 to 30% too narrow, by our tests."], "caution": "Some of these results are doubtful; see the notes after them.", "values": {"host_band_gap_eV": 6.65, "stable_charges": [1, -1], "transition_levels": [{"charges": "+1/-1", "above_valence_band_eV": 4.46, "below_conduction_band_eV": 2.19}], "formation_energy_with_fermi_level_at_valence_band_top_eV": {"+1": -2.32, "0": 2.92, "-1": 6.61}, "formation_energy_with_fermi_level_in_mid_gap_eV": 1.01, "growth_for_these_energies": {"favours_the_defect": "most", "chemical_potentials_from_elements_at_0_K_eV": {"F": -4.34, "O": -4.17}, "in_equilibrium_with": ["solid KBr from the Materials Project", "solid K₅B₁₉O₃₁ from the Materials Project", "solid B₆O from the Materials Project", "solid KBF₄ from the Materials Project"]}}, "structure": {"cell": {"a": 10.114, "c": 8.859}, "sites": [["K", "9b", 0.1527, 0.8473, 0], ["B", "9b", 0.1501, 0.8499, 0.5538], ["B", "9b", 0.2461, 0.7539, 0.3359], ["O", "3a", 0, 0, 0.6624], ["O", "9b", 0.2222, 0.7778, 0.4928], ["O", "18c", 0.1002, 0.4328, 0.2572], ["Br", "3a", 0, 0, 0.2205]], "relaxed_in": "r²SCAN", "starting_structure": "a measured one from the Crystallography Open Database"}, "ground_state": {"method": "r²SCAN", "program": "our DFT code", "energy_above_hull_meV_per_atom": 0, "magnetic_order": "none"}, "notes_on_the_results": {"notes": ["Charges from +1 to −1 were calculated, in a supercell of 80 atoms whose images lie 10.1 Å apart. There, at one mean-value k-point, away from Γ, VASP relaxed 14 defect structures with PBEsol, and then, with r²SCAN, the best at each charge that the defect held. A relaxation stops, often at its first step in the second functional, once it is predicted to gain under 4 meV more in the first or 8 meV in the second, and that gain is counted. One that runs out of steps may have up to 50 meV left. The size correction (after Kumagai and Oba) uses a static permittivity of 4.9 to 5.1 by axis. Of three sites it is on the one that is lowest at a charge of +1, by 0.36 and 0.79 eV in PBEsol. Its other charges were started only there, and on another site its levels may differ.", "Aligned by the mean electrostatic potential, HSE06's valence-band top lies 0.49 eV below r²SCAN's, and its conduction-band bottom 0.23 eV above r²SCAN's, whose gap is 5.93 eV with the supercell's settings. Unless it is said below, a deep level stays put while those edges move, so its depth changes by that edge's shift.", "The level (+1/−1) takes more than one electron at once (negative U), and there the charge 0 lies 0.77 eV higher.", "At a charge of +1, it has 1 B at 1.38 Å, where O had 2 B at 1.37 to 1.45 Å (of which 1 B is now 2.35 Å away), and lies 0.3 Å off the site. At a charge of −1, it has 1 B at 1.53 Å, where O had 2 B at 1.37 to 1.45 Å (of which 1 B is now 2.82 Å away), and lies 1.6 Å off the site.", "Br₂, F₂ and O₂ are taken as no richer than at 1000 K and 1 bar, and all else is at 0 K. With the Fermi level less than 2.32 eV above the valence-band top, or less than 0.05 eV below the conduction-band bottom, its energy is below zero, so it would form until it had pushed the Fermi level back.", "Only the nearest neighbours are listed, so longer bonds may be left out. HSE06 often makes so wide a gap too narrow, by a few tenths of an eV or, in the widest, by over 2 eV, so levels may lie further from one edge or both than is given, and one just inside the true gap may be missed. The edges' error also passes into the formation energies of charged states, and of those with a shallow or localised carrier."], "on_the_method": {"known_error": "Twenty donors' levels were 0.15 eV from measured ones on average, but the seven deeper than 0.1 eV were 0.4 off and the worst 1.4; formation energies were 0.5 eV off for Schottky and Frenkel pairs, nearly all in halides, and a like calculation of neutral oxygen vacancies was 0.8 eV off."}}, "run_times": {"this_property": ["Our DFT code, r²SCAN single point (20 atoms, 54 k-points): 11 s on 4 vCPUs (AMD EPYC).", "Our DFT code, HSE06 single point (20 atoms, 3×3×3 k-mesh): 18 s on 16 vCPUs (Intel Xeon).", "Our DFT code, r²SCAN single point with band energies (20 atoms, 100 k-points, bands at 4 k-points): 15 s on 4 vCPUs (Intel Xeon).", "Our DFT code, r²SCAN DFPT Γ-point phonons, permittivity and Born charges with their ground state (20 atoms, 54 k-points, further k-points of its own for the field's response): 35 s on 16 vCPUs (AMD EPYC).", "pydefect, finite-size charge corrections, 13 runs: 2 to 3 s each on 4 vCPUs, summing to 34 s.", "Its runs, timed or not, include those on the perfect crystal, and any on an element, but not those behind its hull of competing phases."]}}